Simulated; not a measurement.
{"film": "Ni2Al3", "face": "Ni₂Al₃(10-11)", "precursor": "Ni(iPr-dad)2", "co_reactants": ["AlI3", "H2"], "abbreviations": {"iPr-dad": "1,4-diisopropyl-1,4-diazabutadiene, C8H16N2"}, "about": "A calculated cycle of thermal atomic layer deposition (ALD), in growth on one face of the film itself, so it says nothing of nucleation on another material. Its values are calculated, and use a measurement only where they say so. The precursor and the process may never have been tried, and volatility wasn't calculated. * marks an adsorbed species, (g) a gas and (s) a solid. Formulas show which atoms are joined, and no multiple bonds.", "caveat": "In rev-vdW-DF2's tests of this slab with Cl, CO and an adatom, a finer k-mesh than the energies' moved an energy of adsorption by up to 0.01 eV (0.9%), a wider cell (where the site was the same) by 0.01 eV (0.9%), and more held layers by 0.04 eV (2.9%), where the percentages are of those energies' mean size.", "series": ["Thermal ALD on Ni₂Al₃(10-11) with AlI3 and then H2, in which the metal's precursor changes", "Thermal ALD on Ni₂Al₃(10-11) from Ni(iPr-dad)2, in which the co-reactant changes", "Thermal ALD from Ni(iPr-dad)2 and AlI3 and then H2, in which the film or its face changes"], "conditions": "Ni(iPr-dad)2 at 10 Pa for 2 s, then AlI3 at 100 Pa for 10 s, then H2 at 100 Pa for 10 s, each followed by 5 s in vacuum. Single AlI3 units are in equilibrium with larger molecules, which are taken to land as such units with no barrier.", "method": {"slab": "The slab was cut from the crystal at rev-vdW-DF2's lattice (a = 4.023, c = 4.895 Å), and is 8.5 Å thick, with its lowest 56% of atoms held and Al outermost. In rev-vdW-DF2 it had the lowest surface energy of 27 endings of 9 low-index faces that aren't polar, each in its smallest cell, at chemical potentials midway between those of the film's equilibria with its two neighbouring solids.", "dft": "Plane-wave PAW DFT in our DFT code. Each adsorbed fragment and each step was calculated alone on a slab about 11 to 14 Å wide. Learned potentials proposed poses and paths, and rev-vdW-DF2 gave the structures and the adsorbates' harmonic vibrations. r²SCAN+rVV10, optB88-vdW and RPBE are single points on those. optB88-vdW is close kin to rev-vdW-DF2, so their agreement shows little. RPBE has no dispersion, and can leave a molecule unbound on those structures, which acts as a false barrier to its landing, so its kinetics means little for bulky precursors.", "network": "The steps were listed by rule: the loss of each ligand, the scissions of small fragments, chosen transfers of H and of ligands, and the ways to volatile products. A step outside that list may be faster. A metal complex or silane that any of our cycles doses is taken only in the pose in which it lands, even where a step makes it on the face. Some have a form that is lower by 0.2 to about 2 eV, so such a step can be far too slow. A larger ligand breaks down only by the one or two routes that a rough search with the learned potential PET-MAD found easiest, and takes H in one order. That choice matters: for one Ru precursor, adding other cycles' carbon fragments cut the growth 7 to 600 times, and the precursor's own deposition thousands of times. The co-reactant by itself runs on all this cycle's steps, which depend on the precursor's ligands, so its own deposit, and whether growth counts as self-limited, can differ greatly between cycles on one face.", "rates": "Harmonic transition-state theory, on the adsorbates' own modes less a saddle's lowest, with those under 50 cm⁻¹ raised to that, and ideal gases with their full entropy. There's no tunnelling, and equivalent paths count once. Diffusion and a molecule's landing in its adsorbed state are assumed to have no barrier. An atom joins or leaves a solid, with no barrier, as a bare adatom. On a flat face a lone one usually lies well above the solid, so the last ligand may leave more easily at a real step or island. A metal atom can also do so with one of the face's O, as at a kink, and in a further run with one halogen. Either can give etching, which may or may not be real. Where DFT's layers of a compound film's own elements, or of Al or Zn, gather into islands, atoms also pass straight between those and the solids, which can speed etching as well as growth, though a step's values are a lone adatom's. Other atoms first have to leave theirs.", "simulation": "Our own mean-field rate equations, with 15 sites a nm² and nothing fitted to measurements, ran from the clean face for up to 100 cycles. Residues can go on building up for thousands, so even a growth that isn't marked as still changing may later fall, or stop. By-products never return, one with a metal, Si or B but no C or H leaves no faster than its vapour pressure in that functional allows (where it isn't also a reactant, and the calculated solids and 100 Pa of O2 can make it up; RPBE's is often many powers of ten above the others', and can give false etching), and the face keeps its structure. In a cycle, residues stay on top and block the face, and a solid that their chemical potentials favour is only noted. The precursor was also run by itself, on the steps that all its cycles on this face share, and once more with its metal's carbides, nitrides, oxides and phosphides free to grow and one atomic layer of the film within reach. Any carbon of its own can also become graphite, with no barrier, in a third such run, and in no other. In those three its own O, and its N except on a nitride, are crowded as its other fragments are. No other solid has a surface of its own, so the model can miss the growth of an oxide that ends a real window. The cycles ended sooner only where they repeated exactly, or were very slow to integrate. Any others are marked as still changing if their deposit varied by over 5% plus 0.005 atoms a nm² in the last 30, unless they swing. A swing's mean can depend on the time steps. The metal and each calculated compound of the film's two elements can grow, with no barrier to nucleation or to mixing, though a bare metal atom reaches a compound only through its pure solid, and one atomic layer of the earlier film can react in each cycle, or in the whole of a reactant's run by itself. Many windows rest on that depth. Bare foreign adatoms that are under 1e-20 a site name no solid, unless the face also holds islands of them, or bare carbon chains.", "crowding": "A fragment's binding weakens as in DFT's layers of it, or of one with the same two or more atoms other than H, and steeply beyond the densest, which a small cell can make too sharp for a large ligand. Any other, and NH3, is raised by the layer's spreading pressure times its van der Waals footprint, and if it's volatile by at most its binding. Any attraction in DFT's layers is left out, unless single atoms gather into islands. A gas with a calculated vapour pressure counts as volatile above 1e-4 Pa, a sharp switch that can itself start or stop the growth. Only this cycle's own layers lend their curves, so another cycle on this face may crowd the same fragment differently. A molecule that may lie on top of the layer takes almost no room, so one that evaporates slowly can pile up past a layer. A metal complex's saddle is raised as its reactants are, and any other by the mean of its two sides. There are no hydrogen bonds between unlike species, so NH3 and H2O are hindered too much. In 5678 of our rev-vdW-DF2 calculations of a fragment or a saddle in a layer of another, made after this rule was chosen, the mean rise was 0.52 eV, and 0.80 eV by this rule, whose mean error was 0.50 eV (77% of the rises' mean size). 40% of those layers were of O, CO, Cl or F, and 75% on pure metals. A full layer can jam, since a step's products need their whole size in it, which can give a false lack of growth. Growth can be very sensitive to those sizes: making one residue 7% smaller cut one cycle's a hundredfold, and giving fragments that differ only in H their own sizes, in place of one, moved some onsets by over 200 K, in several functionals alike. The model also assumes that H crowds only H, that bare metal atoms crowd only each other, that a co-reactant's own O, N, halogen, Si, B, Al or Zn species crowd only each other (but for O beside a halide or oxide precursor), and that all the rest crowd each other. In DFT's layers those groups do crowd each other. The assumption stands in for a real layer's defects and for reactions on top of it, so the groups' amounts can add up to more than a real face holds. One further run has a single group. Where a layer was calculated in two cells, and its lone fragment binds more strongly in the wider one than in the narrower, that gain is left out, as is any smaller repulsion."}, "checks_against_measurements": ["This model missed our pass mark against published processes (70% of each outcome right, and temperatures within 50 K, better than guessing their median and 75% in order). So did an earlier version, whose cases guided its changes. It ran at its own doses, on flat faces, and is fitted to no case, but wasn't built blind to any. Growth counted, self-limited or not, at any temperature that the paper tried, unless one foreign solid stayed favoured. The figures are rev-vdW-DF2's. Its new cases are too few for a pass. Of 6 processes that grew the metal, it grew it in 3, but all of those are just old cases with one more dose. In 6 that grew an oxide or a nitride, it grew no metal, but nothing else either. For 7 precursors, its temperatures of decomposition were a mean 219 K from the published ones (42% of the absolute temperature; +162 K with its sign), or 120 K (23%; +40 K) if their carbon can become graphite, against 85 K for guessing their median. Many of the published ones are only upper bounds, and one is disputed. On the old cases, which are no test of the changes, it grew the metal in 19 of the 24 that did (RPBE in 4, and rev-vdW-DF2 in 2 if every adsorbate crowds every other), and wrongly in 3 of the 11 that didn't. It was off by 78 K (16%; +58 K) in 18 lowest reported temperatures of growth, against 47 K for guessing, and by 267 K (50%; +255 K) in 8 of decomposition, or 126 K (24%; +37 K) with graphite, against 86 K. Temperatures outside 50 to 650 °C count as those ends, and without graphite 9 of the 15 precursors didn't decompose below 650 °C. Most of the processes that grew the metal burn the ligands of Ru, Rh or Ir, and none confirms the model's growth from a chloride, or of a silicide or an aluminide.", "The model also missed our pass mark on published processes for Co, Cu, Ni, Pt, W and four nitrides, with no silicide or aluminide among them. They were listed beforehand, but the model was then changed after runs on closely related cycles, and a few weren't calculated. In rev-vdW-DF2 it grew the metal in 13 of 15 that did (7 if every adsorbate crowds every other, and 4 in RPBE), though two of those were only a Cu precursor's own decomposition. The count stayed at 13 until more of nitrogen's steps were added, which made it 14, but that came after these results had been seen, so the gain is no test. It grew the metal in just 2 of 12 more that had been set aside as poorer tests. It grew a conducting nitride in 2 of 10 that did, and only from 450 °C. Of 28 that gave an oxide, another nitride or nothing, it wrongly grew the conductor in 11 (4 with that crowding), and nothing in 14. With O₂ or O₃ as the only co-reactant, all 12 processes of Co, Cu, Ni and W really gave oxides, but it gave the metal in 7. It was off by a mean 122 K (23% of the absolute temperature; +89 K with its sign) in 11 lowest reported temperatures of growth, most of all on the nitrides, against 79 K for guessing their median. In 11 temperatures of decomposition, many only bounds and none on Cu or Ni, it was off by 264 K (51%; +264 K), or 135 K (26%; +84 K) with graphite, against 66 K. Those figures count as 650 °C the 2 that didn't grow below that, and the 7 that didn't decompose (1 with graphite).", "Against the tabulated enthalpies of 26 whole reactions of 12 precursors (halides, carbonyls and RuO₄), for each molecule of precursor, the mean absolute error was 1.57 eV (47% of the mean size) in rev-vdW-DF2, 1.59 (47%) in r²SCAN+rVV10, 1.94 (57%) in optB88-vdW and 1.76 (52%) in RPBE. Every one was too far uphill in every method, so the methods' spread doesn't show this error. VASP repeated three of them in all but RPBE, and was a further 0.05 to 0.36 eV uphill (2% to 13% of the error). In rev-vdW-DF2, 93 differences between them of over 0.3 eV (5.1 on average) were 15% off, and 95% had the right sign. So rev-vdW-DF2 missed our pass mark (0.5 eV and 15%). For 3 that burn two precursors' ligands, the mean absolute error was 5.53 eV (8.9% of the mean size) in rev-vdW-DF2, 4.46 (7.1%) in r²SCAN+rVV10, 5.67 (9.1%) in optB88-vdW and 4.88 (7.8%) in RPBE. So rev-vdW-DF2 missed our pass mark (the same).", "Against 15 barriers of small molecules on Ru, Rh, Ir and NiAl, derived from measurements (three are those of functionals that match molecular beams, one of them RPBE), the mean absolute error was 0.41 eV (46% of the mean size) in rev-vdW-DF2, 0.50 (55%) in r²SCAN+rVV10, 0.35 (39%) in optB88-vdW and 0.16 (18%) in RPBE. On average rev-vdW-DF2 put the 7 from the gas 0.56 eV (77%) too low, the 5 splittings on the surface 0.29 eV (31%) too low and the 3 recombinations 0.28 eV (22%) too high. In rev-vdW-DF2, 29 differences between them of over 0.2 eV (0.87 on average) were 58% off, and 86% had the right sign. So rev-vdW-DF2 missed our pass mark (0.2 eV and 25%, with differences under 50% off and 85% right in sign). RPBE met it. Trends between faces are barely tested. No measured case had a halogen, a precursor or a large ligand, or was on Mo or a silicide.", "Against 9 binding energies of H, O and small molecules on Ru, Rh and Ir, derived from measurements, the mean absolute error was 0.33 eV (29% of the mean size) in rev-vdW-DF2, 0.49 (43%) in r²SCAN+rVV10, 0.33 (29%) in optB88-vdW and 0.29 (25%) in RPBE. In rev-vdW-DF2, all of them were too strong. RPBE's error is mostly that of NH₃ and two alkanes, which it binds too weakly or not at all. In rev-vdW-DF2, 7 differences between them of over 0.2 eV (0.61 on average) were 25% off, and 100% had the right sign. So rev-vdW-DF2 missed our pass mark (0.2 eV and 25%, with differences under 50% off and 85% right in sign). Trends between faces are barely tested. No measured case had a halogen, a precursor or a large ligand, or was on Mo or a compound."], "this_network": {"fragments": 72, "steps": {"with a saddle": 97, "with no saddle on their lowest proposed path": 1, "with an estimated top": 2, "dropped, since a fragment of theirs falls apart by itself": 2, "left out for want of a value": 1}, "layers": 15, "left_out": ["AlI* + H* → Al* + HI*"]}, "how_steps_are_given": "Each functional's list is the reaction energy and the barrier (electronic, in eV), and log10 of the rate constant per second at 200, 300 and 400 °C. All are for the bare face, and count from reactants that lie apart, so crowding changes them. A rate is the constant times each reactant's coverage, and a landing's is for one site at its dose's pressure. The bonds and the prefactor are rev-vdW-DF2's, and the prefactor goes with the electronic barrier at 300 °C. The lists of fastest steps rank only scissions, chosen transfers and desorption, and not additions or most other reverse steps, which may be faster.", "cycle": {"simulation": "rev-vdW-DF2's at 400 °C", "outcome": "no growth of Ni2Al3, with solid C favoured", "route": "A closed route for one unit of film, which doesn't run at any useful rate. It's pieced together from the commonest steps in any of that simulation's cycles, with a preference for taking up a co-reactant and for ordinary by-products. On balance this route takes up no H2.", "net": {"reaction": "2 Ni(iPr-dad)2(g) + 3 AlI3(g) → Ni2Al3(s) + 8 CH3CCH(g) + 8 HCN(g) + 15/2 H2(g) + 9 HI(g)", "electronic energy, and free energy at 200, 300 and 400 °C with each gas at 1 bar, in eV": {"rev-vdW-DF2": [37.88, 13.44, 9.21, 4.97], "r²SCAN+rVV10": [40.76, 16.32, 12.09, 7.85], "optB88-vdW": [37.74, 13.29, 9.07, 4.83], "RPBE": [31.4, 6.96, 2.74, -1.5]}, "agreement": "The functionals agree on the sign at 300 °C, where they differ by up to 9.35 eV, or 113% of its mean size.", "by_other_methods": {"about": "Enthalpy at 298 K, partly from measurement. The gases and the solid's free atoms are in each method, in Gaussians, with rev-vdW-DF2's vibrations. The atoms condense by their elements' measured enthalpies of sublimation (CRC Handbook, 2000), and a compound forms from its elements in rev-vdW-DF2. It has no spin–orbit coupling, whose lowering of a heavy atom would put deposition further downhill. No rate or simulation uses it. Against the tabulated enthalpies of 12 reductions of gaseous halides and oxides by H₂, the mean absolute error was 0.46 eV (20% of the mean size) in ωB97M-V, 0.55 (23%) in ωB97M(2) and 0.35 (15%) in CCSD(T). So ωB97M-V missed our pass mark (0.5 eV and 15%). On the 26 reactions by which the slabs' methods were checked, the mean absolute error was 0.72 eV (21% of the mean size) in ωB97M-V, 0.85 (25%) in ωB97M(2) and 0.32 (9.4%) in CCSD(T). On the 3 that burn ligands, the mean absolute error was 1.68 eV (2.7% of the mean size) in ωB97M-V, 1.68 (2.7%) in ωB97M(2) and 0.32 (2.1%) in CCSD(T) (on the 1 that gave a value). No scored case had Rh or Ir. The double hybrid ωB97M(2) can break down on Ni and Co complexes: it gives 4.0 eV for Ni(CO)4 → Ni + 4 CO, over twice CCSD(T)'s 1.9. No scored case had Co.", "enthalpy_at_25_°C_eV": {"ωB97M-V": 32.18, "ωB97M(2)": 32.68}}}, "doses": [{"dose": "Ni(iPr-dad)2", "sum": "2 Ni2Al3(s) + 2 Ni(iPr-dad)2(g) → 6 NiAl(s) + 8 CH3CCH(g) + 2 CH2CC* + 13 H2(g) + 2 CH* + 8 N*", "steps": [{"step": "Ni(iPr-dad)2(g) → Ni(iPr-dad)2*", "times": "2", "rev-vdW-DF2": [-2.54, 0.0, 3.6, 3.6, 3.6], "r²SCAN+rVV10": [-2.68, 0.0, 3.6, 3.6, 3.6], "optB88-vdW": [-2.77, 0.0, 3.6, 3.6, 3.6], "RPBE": [-0.09, 0.0, -2.2, -2.3, -2.2]}, {"step": "Ni(iPr-dad)2* → Ni(iPr-dad)* + CH3CH(CH3)NCHCHNC(CH3)CH3* + H*", "times": "2", "note": "No minimum was found for Ni(CH3CH(CH3)NCHCHNC(CH3)CH3)(iPr-dad)*, whose pieces stand for it.", "rev-vdW-DF2": [-4.28, 1.04, 1.9, 3.7, 4.9], "r²SCAN+rVV10": [-4.31, 1.19, 0.4, 2.4, 3.8], "optB88-vdW": [-4.3, 1.02, 2.2, 3.9, 5.1], "RPBE": [-4.1, 1.03, 2.0, 3.7, 4.9], "bonds_at_the_saddle": "C–H 1.78 Å", "log10_prefactor": 12.8}, {"step": "Ni(iPr-dad)* → Ni* + iPr-dad*", "times": "2", "note": "Its lowest proposed path had no saddle. Any further barrier is the height of a pose on that path over the lowest one.", "rev-vdW-DF2": [-0.15, 7.6, 8.6, 9.2], "r²SCAN+rVV10": [0.03, 0.6, 7.1, 8.1, 8.9], "optB88-vdW": [-0.18, 0.51, 8.1, 8.9, 9.6], "RPBE": [-0.13, 7.6, 8.6, 9.3], "log10_prefactor": 13.4}, {"step": "iPr-dad* → CH3CH(CH3)NCHCH* + CH3CH(CH3)N*", "times": "2", "rev-vdW-DF2": [-1.13, 0.95, 3.9, 5.6, 6.8], "r²SCAN+rVV10": [-1.28, 0.99, 3.4, 5.2, 6.5], "optB88-vdW": [-1.24, 0.86, 4.8, 6.4, 7.5], "RPBE": [-1.36, 0.92, 4.2, 5.8, 7.0], "bonds_at_the_saddle": "N–C 2.10 Å", "log10_prefactor": 13.9}, {"step": "CH3CH(CH3)NCHCHNC(CH3)CH3* → CH3C(CH3)NCHCH* + CH3CH(CH3)N*", "times": "2", "rev-vdW-DF2": [-0.45, 1.16, 1.5, 3.6, 5.0], "r²SCAN+rVV10": [-0.57, 1.23, 0.8, 3.0, 4.5], "optB88-vdW": [-0.51, 1.1, 2.2, 4.1, 5.5], "RPBE": [-0.54, 1.14, 1.8, 3.8, 5.2], "bonds_at_the_saddle": "C–N 2.16 Å", "log10_prefactor": 13.8}, {"step": "CH3CH(CH3)NCHCH* → CH3CH(CH3)N* + C2H2*", "times": "2", "rev-vdW-DF2": [-0.52, 1.29, 0.1, 2.3, 3.9], "r²SCAN+rVV10": [-0.64, 1.26, 0.5, 2.7, 4.2], "optB88-vdW": [-0.6, 1.27, 0.3, 2.5, 4.1], "RPBE": [-0.19, 1.57, -2.8, 0.0, 1.9], "bonds_at_the_saddle": "C–N 2.00 Å", "log10_prefactor": 13.7}, {"step": "CH3C(CH3)NCHCH* → CH3C(CH3)N* + C2H2*", "times": "2", "rev-vdW-DF2": [-0.96, 0.93, 5.4, 7.1, 8.3], "r²SCAN+rVV10": [-1.13, 0.84, 6.4, 7.9, 9.0], "optB88-vdW": [-1.03, 0.85, 6.2, 7.8, 8.9], "RPBE": [-0.82, 0.66, 8.3, 9.4, 10.3], "bonds_at_the_saddle": "C–N 2.31 Å", "log10_prefactor": 15.3}, {"step": "CH3CH(CH3)N* → CH3C(CH3)N* + H*", "times": "6", "rev-vdW-DF2": [0.11, 0.64, 7.5, 8.4, 9.1], "r²SCAN+rVV10": [0.1, 0.74, 6.4, 7.6, 8.4], "optB88-vdW": [0.08, 0.63, 7.6, 8.6, 9.2], "RPBE": [0.19, 0.56, 8.3, 9.1, 9.7], "bonds_at_the_saddle": "C–H 1.60 Å", "log10_prefactor": 14.1}, {"step": "CH3C(CH3)N* → CH3CCH3* + N*", "times": "8", "rev-vdW-DF2": [-0.82, 0.85, 5.6, 7.1, 8.1], "r²SCAN+rVV10": [-0.92, 0.75, 6.6, 7.9, 8.9], "optB88-vdW": [-0.91, 0.75, 6.5, 7.9, 8.8], "RPBE": [-0.93, 0.75, 6.6, 7.9, 8.9], "bonds_at_the_saddle": "C–N 2.47 Å", "log10_prefactor": 14.5}, {"step": "CH3CCH3* → CH3CCH2* + H*", "times": "8", "rev-vdW-DF2": [0.09, 1.07, 3.1, 4.9, 6.1], "r²SCAN+rVV10": [-0.04, 1.1, 2.8, 4.6, 5.9], "optB88-vdW": [0.06, 1.06, 3.2, 5.0, 6.2], "RPBE": [0.32, 1.17, 2.1, 4.0, 5.4], "bonds_at_the_saddle": "C–H 1.75 Å", "log10_prefactor": 14.3}, {"step": "CH3CCH2* → CH3CCH* + H*", "times": "8", "rev-vdW-DF2": [-0.38, 8.3, 9.1, 9.8], "r²SCAN+rVV10": [-0.32, 0.6, 7.8, 8.8, 9.5], "optB88-vdW": [-0.46, 0.53, 8.5, 9.3, 9.9], "RPBE": [-0.36, 0.57, 8.1, 9.0, 9.7], "bonds_at_the_saddle": "C–H 1.75 Å", "log10_prefactor": 14.0}, {"step": "CH3CCH* → CH3CCH(g)", "times": "8", "rev-vdW-DF2": [2.66, 2.66, -10.2, -5.4, -2.0], "r²SCAN+rVV10": [2.8, 2.8, -11.7, -6.6, -3.0], "optB88-vdW": [2.72, 2.72, -10.8, -5.9, -2.4], "RPBE": [1.87, 1.87, -1.8, 1.6, 3.9], "log10_prefactor": 18.0}, {"step": "C2H2* → CHC* + H*", "times": "2", "rev-vdW-DF2": [0.66, 1.6, -2.4, 0.4, 2.4], "r²SCAN+rVV10": [0.63, 1.61, -2.5, 0.3, 2.2], "optB88-vdW": [0.65, 1.6, -2.4, 0.4, 2.3], "RPBE": [0.62, 1.63, -2.7, 0.1, 2.1], "bonds_at_the_saddle": "C–H 1.86 Å", "log10_prefactor": 14.4}, {"step": "CHC* → C2* + H*", "times": "2", "rev-vdW-DF2": [0.35, 1.04, 3.2, 5.0, 6.2], "r²SCAN+rVV10": [0.42, 1.04, 3.2, 4.9, 6.2], "optB88-vdW": [0.23, 0.98, 3.9, 5.5, 6.7], "RPBE": [0.44, 1.13, 2.2, 4.2, 5.5], "bonds_at_the_saddle": "C–H 1.71 Å", "log10_prefactor": 14.1}, {"step": "C2H2* + H* → CH2CH*", "times": "2", "rev-vdW-DF2": [0.34, 0.99, 2.4, 4.3, 5.6], "r²SCAN+rVV10": [0.28, 0.98, 2.5, 4.3, 5.6], "optB88-vdW": [0.43, 1.04, 1.8, 3.8, 5.2], "RPBE": [0.31, 0.97, 2.6, 4.4, 5.7], "bonds_at_the_saddle": "C–H 1.81 Å", "log10_prefactor": 13.0}, {"step": "CH2CH* → CH2* + CH*", "times": "2", "rev-vdW-DF2": [-1.19, 1.16, 2.1, 4.2, 5.7], "r²SCAN+rVV10": [-1.31, 1.07, 3.0, 4.9, 6.3], "optB88-vdW": [-1.26, 1.09, 2.9, 4.8, 6.2], "RPBE": [-1.32, 1.07, 3.0, 5.0, 6.3], "bonds_at_the_saddle": "C–C 2.40 Å", "log10_prefactor": 14.4}, {"step": "C2* + CH2* → CH2CC*", "times": "2", "rev-vdW-DF2": [-0.25, 1.01, 1.9, 3.8, 5.1], "r²SCAN+rVV10": [-0.35, 0.95, 2.5, 4.3, 5.6], "optB88-vdW": [-0.14, 1.08, 1.1, 3.1, 4.5], "RPBE": [-0.21, 1.06, 1.3, 3.3, 4.7], "bonds_at_the_saddle": "C–C 2.08 Å", "log10_prefactor": 12.7}, {"step": "2 H* → H2*", "times": "13", "rev-vdW-DF2": [0.8, 1.05, 2.4, 4.2, 5.6], "r²SCAN+rVV10": [0.92, 1.19, 0.9, 3.0, 4.5], "optB88-vdW": [0.87, 1.13, 1.5, 3.5, 5.0], "RPBE": [0.73, 1.05, 2.3, 4.2, 5.6], "bonds_at_the_saddle": "H–H 0.92 Å", "log10_prefactor": 13.4}, {"step": "H2* → H2(g)", "times": "13", "rev-vdW-DF2": [0.05, 0.05, 11.5, 11.4, 11.3], "r²SCAN+rVV10": [0.05, 0.05, 11.5, 11.4, 11.3], "optB88-vdW": [0.06, 0.06, 11.3, 11.3, 11.2], "RPBE": [-0.01, 0.0, 12.1, 11.9, 11.8], "log10_prefactor": 11.8}, {"step": "Ni* → Ni(s)", "times": "2", "reaction_energy_eV": {"rev-vdW-DF2": 0.06, "r²SCAN+rVV10": -0.2, "optB88-vdW": 0.13, "RPBE": 0.2}}, {"step": "Ni2Al3(s) → 2 NiAl(s) + Al*", "times": "2", "reaction_energy_eV": {"rev-vdW-DF2": 0.41, "r²SCAN+rVV10": 0.47, "optB88-vdW": 0.44, "RPBE": 0.33}}, {"step": "Ni(s) + Al* → NiAl(s)", "times": "2", "reaction_energy_eV": {"rev-vdW-DF2": -1.23, "r²SCAN+rVV10": -1.34, "optB88-vdW": -1.15, "RPBE": -1.17}}]}, {"dose": "AlI3", "sum": "39/2 NiAl(s) + 3 AlI3(g) → 15/2 Ni2Al3(s) + 9/2 NiI2*", "steps": [{"step": "AlI3(g) → AlI3*", "times": "3", "rev-vdW-DF2": [-2.92, 0.0, 4.6, 4.6, 4.5], "r²SCAN+rVV10": [-3.02, 0.0, 4.4, 4.6, 4.5], "optB88-vdW": [-3.01, 0.0, 4.6, 4.6, 4.5], "RPBE": [-1.97, 0.0, 4.6, 4.6, 4.5]}, {"step": "AlI3* → AlI2* + I*, with no saddle by assumption", "times": "3", "note": "Many starts of AlI3* fell apart as they relaxed on the learned potential PET-MAD, so the simulation lets it split and rejoin with no saddle, beside any path that has one. DFT didn't test that.", "reaction_energy_eV": {"rev-vdW-DF2": -0.09, "r²SCAN+rVV10": -0.03, "optB88-vdW": -0.08, "RPBE": -0.24}}, {"step": "AlI2* → AlI* + I*", "times": "3", "rev-vdW-DF2": [-0.56, 0.12, 10.9, 11.1, 11.3], "r²SCAN+rVV10": [-0.69, 0.01, 12.0, 12.0, 12.1], "optB88-vdW": [-0.52, 0.16, 10.5, 10.8, 11.0], "RPBE": [-0.72, 0.14, 10.7, 10.9, 11.1], "bonds_at_the_saddle": "Al–I 3.04 Å", "log10_prefactor": 12.2}, {"step": "NiAl(s) → Ni(s) + Al*", "times": "9/2", "reaction_energy_eV": {"rev-vdW-DF2": 1.23, "r²SCAN+rVV10": 1.34, "optB88-vdW": 1.15, "RPBE": 1.17}}, {"step": "AlI* → Al* + I*", "times": "3", "rev-vdW-DF2": [-0.48, 0.16, 10.8, 11.1, 11.3], "r²SCAN+rVV10": [-0.49, 0.23, 10.1, 10.5, 10.8], "optB88-vdW": [-0.46, 0.17, 10.6, 10.9, 11.2], "RPBE": [-0.24, 0.47, 7.4, 8.3, 8.9], "bonds_at_the_saddle": "Al–I 3.04 Å", "log10_prefactor": 12.5}, {"step": "3 NiAl(s) + Al* → Ni3Al4(s)", "times": "3", "reaction_energy_eV": {"rev-vdW-DF2": -0.41, "r²SCAN+rVV10": -0.5, "optB88-vdW": -0.42, "RPBE": -0.34}}, {"step": "2 Ni3Al4(s) + Al* → 3 Ni2Al3(s)", "times": "3/2", "reaction_energy_eV": {"rev-vdW-DF2": -0.41, "r²SCAN+rVV10": -0.43, "optB88-vdW": -0.48, "RPBE": -0.31}}, {"step": "2 NiAl(s) + Al* → Ni2Al3(s)", "times": "3", "reaction_energy_eV": {"rev-vdW-DF2": -0.41, "r²SCAN+rVV10": -0.47, "optB88-vdW": -0.44, "RPBE": -0.33}}, {"step": "Ni(s) → Ni*", "times": "9/2", "reaction_energy_eV": {"rev-vdW-DF2": -0.06, "r²SCAN+rVV10": 0.2, "optB88-vdW": -0.13, "RPBE": -0.2}}, {"step": "Ni* + I* → NiI*", "times": "9/2", "rev-vdW-DF2": [-0.26, 0.14, 10.7, 10.9, 11.1], "r²SCAN+rVV10": [-0.4, 0.15, 10.6, 10.9, 11.1], "optB88-vdW": [-0.24, 0.13, 10.8, 11.1, 11.2], "RPBE": [-0.24, 0.17, 10.3, 10.6, 10.9], "bonds_at_the_saddle": "Ni–I 4.10 Å", "log10_prefactor": 12.2}, {"step": "NiI* + I* → NiI2*", "times": "9/2", "rev-vdW-DF2": [0.06, 0.14, 10.7, 10.9, 11.1], "r²SCAN+rVV10": [-0.02, 0.16, 10.5, 10.8, 11.0], "optB88-vdW": [0.06, 0.13, 10.8, 11.0, 11.2], "RPBE": [0.14, 0.17, 10.4, 10.7, 10.9], "bonds_at_the_saddle": "Ni–I 3.85 Å", "log10_prefactor": 12.2}]}, {"dose": "H2", "sum": "9/2 Ni2Al3(s) + 9/2 NiI2* + 2 CH2CC* + 11/2 H2(g) + 2 CH* + 8 N* → 27/2 NiAl(s) + 8 HCN(g) + 9 HI(g)", "steps": [{"step": "CH2CC* → C2* + CH2*", "times": "2", "rev-vdW-DF2": [0.25, 1.26, 0.4, 2.7, 4.3], "r²SCAN+rVV10": [0.35, 1.3, 0.0, 2.3, 4.0], "optB88-vdW": [0.14, 1.22, 0.8, 3.0, 4.5], "RPBE": [0.21, 1.27, 0.3, 2.6, 4.2], "bonds_at_the_saddle": "C–C 2.08 Å", "log10_prefactor": 13.7}, {"step": "NiI2* → NiI* + I*", "times": "9/2", "rev-vdW-DF2": [-0.06, 0.08, 11.5, 11.6, 11.7], "r²SCAN+rVV10": [0.02, 0.18, 10.4, 10.8, 11.0], "optB88-vdW": [-0.06, 0.06, 11.6, 11.8, 11.8], "RPBE": [-0.14, 0.03, 12.0, 12.0, 12.1], "bonds_at_the_saddle": "Ni–I 3.85 Å", "log10_prefactor": 12.3}, {"step": "H2(g) → H2*", "times": "11/2", "rev-vdW-DF2": [-0.05, 0.0, 5.8, 5.7, 5.7], "r²SCAN+rVV10": [-0.05, 0.0, 5.8, 5.7, 5.7], "optB88-vdW": [-0.06, 0.0, 5.8, 5.7, 5.7], "RPBE": [0.01, 0.01, 5.8, 5.7, 5.7]}, {"step": "NiI* → Ni* + I*", "times": "9/2", "rev-vdW-DF2": [0.26, 0.4, 8.0, 8.7, 9.3], "r²SCAN+rVV10": [0.4, 6.4, 7.4, 8.2], "optB88-vdW": [0.24, 0.37, 8.4, 9.0, 9.5], "RPBE": [0.24, 0.42, 7.8, 8.6, 9.1], "bonds_at_the_saddle": "Ni–I 4.10 Å", "log10_prefactor": 12.3}, {"step": "H2* → 2 H*", "times": "11/2", "rev-vdW-DF2": [-0.8, 0.24, 8.2, 8.4, 8.6], "r²SCAN+rVV10": [-0.92, 0.27, 7.9, 8.2, 8.4], "optB88-vdW": [-0.87, 0.26, 8.0, 8.3, 8.5], "RPBE": [-0.73, 0.32, 7.3, 7.7, 8.0], "bonds_at_the_saddle": "H–H 0.92 Å", "log10_prefactor": 10.6}, {"step": "Ni* → Ni(s)", "times": "9/2", "values": "as above"}, {"step": "C2* + H* → CHC*", "times": "2", "rev-vdW-DF2": [-0.35, 0.69, 5.4, 6.7, 7.6], "r²SCAN+rVV10": [-0.42, 0.62, 6.1, 7.3, 8.1], "optB88-vdW": [-0.23, 0.74, 4.8, 6.2, 7.2], "RPBE": [-0.44, 0.69, 5.4, 6.7, 7.6], "bonds_at_the_saddle": "C–H 1.71 Å", "log10_prefactor": 12.8}, {"step": "CHC* + H* → C2H2*", "times": "2", "rev-vdW-DF2": [-0.66, 0.93, 3.1, 4.8, 6.0], "r²SCAN+rVV10": [-0.63, 0.98, 2.6, 4.4, 5.7], "optB88-vdW": [-0.65, 0.95, 2.9, 4.6, 5.8], "RPBE": [-0.62, 1.01, 2.3, 4.1, 5.4], "bonds_at_the_saddle": "C–H 1.86 Å", "log10_prefactor": 13.0}, {"step": "C2H2* + H* → CH2CH*", "times": "2", "values": "as above"}, {"step": "CH2CH* → CH2* + CH*", "times": "2", "values": "as above"}, {"step": "CH2* + N* → CH2N*", "times": "8", "rev-vdW-DF2": [1.19, 2.28, -10.5, -6.3, -3.3], "r²SCAN+rVV10": [1.33, 2.3, -10.7, -6.5, -3.5], "optB88-vdW": [1.28, 2.27, -10.4, -6.2, -3.3], "RPBE": [1.25, 2.3, -10.7, -6.5, -3.5], "bonds_at_the_saddle": "C–N 2.39 Å", "log10_prefactor": 13.8}, {"step": "CH2N* → HCN* + H*", "times": "8", "rev-vdW-DF2": [0.16, 1.25, 1.2, 3.3, 4.8], "r²SCAN+rVV10": [0.2, 1.31, 0.7, 2.9, 4.4], "optB88-vdW": [0.07, 1.22, 1.6, 3.6, 5.1], "RPBE": [0.24, 1.31, 0.6, 2.8, 4.4], "bonds_at_the_saddle": "C–H 1.92 Å", "log10_prefactor": 14.4}, {"step": "HCN* → HCN(g)", "times": "8", "rev-vdW-DF2": [2.47, 2.47, -8.6, -4.1, -0.9], "r²SCAN+rVV10": [2.66, 2.66, -10.7, -5.8, -2.4], "optB88-vdW": [2.54, 2.54, -9.4, -4.7, -1.5], "RPBE": [1.73, 1.73, -0.8, 2.4, 4.6], "log10_prefactor": 17.6}, {"step": "CH* + H* → CH2*", "times": "4", "rev-vdW-DF2": [0.58, 1.8, -5.9, -2.6, -0.2], "r²SCAN+rVV10": [0.78, 1.95, -7.5, -3.9, -1.3], "optB88-vdW": [0.6, 1.87, -6.7, -3.2, -0.8], "RPBE": [0.43, 1.81, -6.0, -2.7, -0.3], "bonds_at_the_saddle": "C–H 1.60 Å", "log10_prefactor": 13.3}, {"step": "H* + I* → HI*", "times": "9", "rev-vdW-DF2": [2.22, 2.23, -10.5, -6.4, -3.5], "r²SCAN+rVV10": [2.44, 2.45, -12.8, -8.3, -5.1], "optB88-vdW": [2.29, 2.31, -11.3, -7.1, -4.1], "RPBE": [2.21, 2.25, -10.7, -6.6, -3.7], "bonds_at_the_saddle": "I–H 1.71 Å", "log10_prefactor": 13.2}, {"step": "HI* → HI(g)", "times": "9", "rev-vdW-DF2": [0.44, 0.44, 10.2, 10.9, 11.4], "r²SCAN+rVV10": [0.4, 0.4, 10.6, 11.2, 11.7], "optB88-vdW": [0.46, 0.46, 10.0, 10.7, 11.2], "RPBE": [0.06, 0.06, 13.0, 13.1, 13.1], "log10_prefactor": 14.8}, {"step": "Ni2Al3(s) → 2 NiAl(s) + Al*", "times": "9/2", "values": "as above"}, {"step": "Ni(s) + Al* → NiAl(s)", "times": "9/2", "values": "as above"}]}]}, "competing_reactions": {"fastest_steps_of_each_reactant_and_ligand": {"Ni(iPr-dad)2*": [{"step": "Ni(iPr-dad)2* → Ni(iPr-dad)* + CH3CH(CH3)NCHCHNC(CH3)CH3* + H*", "values": "as above"}, {"step": "Ni(iPr-dad)2* → Ni(iPr-dad)* + iPr-dad*", "note": "Its top isn't a converged saddle, but is held where a learned potential's was.", "rev-vdW-DF2": [-4.15, 0.5, 2.6, 4.0], "r²SCAN+rVV10": [-4.18, 0.95, 2.4, 4.1, 5.3], "optB88-vdW": [-4.09, 1.1, 0.8, 2.8, 4.2], "RPBE": [-4.11, 0.54, 6.8, 7.7, 8.4], "log10_prefactor": 12.5}, {"step": "Ni(iPr-dad)2* → Ni(iPr-dad)2(g)", "rev-vdW-DF2": [2.54, 2.54, -7.3, -2.6, 0.6], "r²SCAN+rVV10": [2.68, 2.68, -8.8, -3.9, -0.5], "optB88-vdW": [2.77, 2.77, -9.7, -4.6, -1.1], "RPBE": [0.09, 0.09, 13.0, 13.1, 13.1], "log10_prefactor": 19.7}], "AlI3*": [{"step": "AlI3* → AlI2* + I*, with no saddle by assumption", "values": "as above"}, {"step": "AlI3* → AlI2* + I*", "rev-vdW-DF2": [-0.09, 0.25, 10.2, 10.7, 11.0], "r²SCAN+rVV10": [-0.03, 0.33, 9.4, 10.0, 10.4], "optB88-vdW": [-0.08, 0.26, 10.1, 10.6, 10.9], "RPBE": [-0.24, 0.26, 10.1, 10.6, 10.9], "bonds_at_the_saddle": "Al–I 3.53 Å", "log10_prefactor": 12.9}, {"step": "AlI3* → AlI3(g)", "rev-vdW-DF2": [2.92, 2.92, -13.2, -8.0, -4.3], "r²SCAN+rVV10": [3.02, 3.02, -14.2, -8.8, -5.0], "optB88-vdW": [3.01, 3.01, -14.1, -8.7, -5.0], "RPBE": [1.97, 1.97, -3.0, 0.5, 2.9], "log10_prefactor": 17.8}], "H2*": [{"step": "H2* → H2(g)", "values": "as above"}, {"step": "H2* → 2 H*", "values": "as above"}], "iPr-dad*": [{"step": "iPr-dad* → CH3CH(CH3)NCHCH* + CH3CH(CH3)N*", "values": "as above"}, {"step": "iPr-dad* → CH3CH(CH3)NCHCHNC(CH3)CH3* + H*", "rev-vdW-DF2": [-0.14, 1.03, 3.8, 5.5, 6.7], "r²SCAN+rVV10": [-0.13, 1.02, 3.9, 5.6, 6.8], "optB88-vdW": [-0.21, 0.99, 4.2, 5.8, 7.0], "RPBE": [0.0, 0.89, 5.3, 6.7, 7.8], "bonds_at_the_saddle": "C–H 1.75 Å", "log10_prefactor": 14.6}, {"step": "iPr-dad* → iPr-dad(g)", "rev-vdW-DF2": [3.81, 3.81, -20.0, -13.0, -8.2], "r²SCAN+rVV10": [3.98, 3.98, -21.8, -14.6, -9.5], "optB88-vdW": [3.93, 3.93, -21.3, -14.1, -9.1], "RPBE": [1.91, 1.91, 0.2, 3.6, 6.0], "log10_prefactor": 20.4}]}, "the_precursor_alone": {"about": "One dose and purge of the precursor on the clean face at 400 °C, in rev-vdW-DF2's simulation.", "gases_given_off_less_taken_up_per_nm2": {"H2(g)": 5.2, "C2H2(g)": 0.51, "Ni(iPr-dad)2(g)": -0.46}, "left_on_each_nm2": {"N*": 1.8, "CH2CC*": 1.4, "C2*": 0.83, "CH*": 0.37, "Al*": 0.27, "C*": 0.064}, "one_of_its_routes": "Ni2Al3(s) + Ni(iPr-dad)2(g) → 3 NiAl(s) + 2 C2H2(g) + 4 CH2CC* + 10 H2(g) + 4 N*", "steps": [{"step": "Ni(iPr-dad)2(g) → Ni(iPr-dad)2*", "values": "as above"}, {"step": "Ni(iPr-dad)2* → Ni(iPr-dad)* + CH3CH(CH3)NCHCHNC(CH3)CH3* + H*", "values": "as above"}, {"step": "Ni(iPr-dad)* → Ni* + iPr-dad*", "values": "as above"}, {"step": "iPr-dad* → CH3CH(CH3)NCHCHNC(CH3)CH3* + H*", "values": "as above"}, {"step": "CH3CH(CH3)NCHCHNC(CH3)CH3* → CH3C(CH3)NCHCH* + CH3CH(CH3)N*", "times": "2", "values": "as above"}, {"step": "CH3C(CH3)NCHCH* → CH3C(CH3)N* + C2H2*", "times": "2", "values": "as above"}, {"step": "CH3CH(CH3)N* → CH3C(CH3)N* + H*", "times": "2", "values": "as above"}, {"step": "CH3C(CH3)N* → CH3CCH3* + N*", "times": "4", "values": "as above"}, {"step": "CH3CCH3* → CH3CCH2* + H*", "times": "4", "values": "as above"}, {"step": "CH3CCH2* → CH3CCH* + H*", "times": "4", "values": "as above"}, {"step": "CH3CCH* → CH2CCH* + H*", "times": "4", "rev-vdW-DF2": [-0.08, 1.13, 2.1, 4.0, 5.3], "r²SCAN+rVV10": [-0.2, 1.1, 2.4, 4.2, 5.5], "optB88-vdW": [-0.1, 1.16, 1.7, 3.7, 5.0], "RPBE": [-0.04, 1.22, 1.2, 3.2, 4.6], "bonds_at_the_saddle": "C–H 1.63 Å", "log10_prefactor": 13.9}, {"step": "CH2CCH* → CH2CC* + H*", "times": "4", "rev-vdW-DF2": [0.5, 1.57, -1.8, 0.9, 2.8], "r²SCAN+rVV10": [0.51, 1.62, -2.3, 0.5, 2.4], "optB88-vdW": [0.44, 1.55, -1.6, 1.1, 3.0], "RPBE": [0.54, 1.62, -2.3, 0.5, 2.4], "bonds_at_the_saddle": "C–H 1.98 Å", "log10_prefactor": 14.7}, {"step": "C2H2* → C2H2(g)", "times": "2", "rev-vdW-DF2": [2.91, 2.91, -13.5, -8.2, -4.4], "r²SCAN+rVV10": [3.1, 3.1, -15.5, -9.8, -5.8], "optB88-vdW": [2.95, 2.95, -13.9, -8.5, -4.7], "RPBE": [2.28, 2.28, -6.8, -2.7, 0.2], "log10_prefactor": 17.4}, {"step": "2 H* → H2*", "times": "10", "values": "as above"}, {"step": "H2* → H2(g)", "times": "10", "values": "as above"}, {"step": "Ni* → Ni(s)", "values": "as above"}, {"step": "Ni2Al3(s) → 2 NiAl(s) + Al*", "times": "3/2", "values": "as above"}, {"step": "2/3 Ni(s) + Al* → 1/3 Ni2Al3(s)", "times": "3/2", "reaction_energy_eV": {"rev-vdW-DF2": -0.96, "r²SCAN+rVV10": -1.05, "optB88-vdW": -0.91, "RPBE": -0.89}}]}, "by_thermodynamics": {"about": "Each reactant's most favourable overall reaction by itself or with the film, whatever its rate, among the calculated solids and this network's gases, by rev-vdW-DF2's free energy at 300 °C.", "Ni(iPr-dad)2": {"reaction": "5 Ni2Al3(s) + Ni(iPr-dad)2(g) → 11 NiAl(s) + 4 AlN(s) + 8 C(s) + 8 CH4(g)", "electronic energy, and free energy at 200, 300 and 400 °C with each gas at 1 bar, in eV": {"rev-vdW-DF2": [-15.77, -20.77, -21.67, -22.53], "r²SCAN+rVV10": [-17.01, -22.01, -22.91, -23.77], "optB88-vdW": [-16.17, -21.17, -22.06, -22.93], "RPBE": [-14.79, -19.79, -20.68, -21.55]}, "agreement": "The functionals agree on the sign at 300 °C, where they differ by up to 2.23 eV, or 10% of its mean size."}, "AlI3": "none", "H2": "none"}, "decomposition_in_the_gas": {"method": "Single points in Gaussian bases in our DFT code, on PBE0-D3(BJ) structures, for the single steps that a search with the learned potential OrbMol-v2 found likeliest. Saddles have transition-state theory's rates, and bonds that break without one a ceiling, from rejoining at every collision. The rates are for 10 Pa of the vapour in 100 Pa of N2, and are forward ones alone, so less is lost where the products rejoin. Surfaces, chains and routes of several steps aren't counted, and can be far faster. Against 5 measured rates of silanes' and aluminium alkyls' eliminations at high pressure, the rates were off by a mean factor of 18.1 in ωB97M-V, 19.8 in PBE0-D3(BJ) and 86.0 in r²SCAN-D4. As free-energy barriers, in ωB97M-V, 8 differences between them of over 0.2 eV (0.68 on average) were 29% off, and 100% had the right sign. So ωB97M-V missed our pass mark (tenfold, with differences under 50% off and 85% right in sign). No transition metal's rate was checked, nor the slowing at low pressure. These rates aren't in the simulation.", "Ni(iPr-dad)2": {"fastest_at_400_°C": "Ni(iPr-dad)2 → Ni(iPr-dad) + iPr-dad", "doubts": ["Some of these results are doubtful; see the notes after them."], "log10 of a ceiling on the calculated channels' forward rate per second at 200, 300 and 400 °C": {"ωB97M-V": [-4.8, -0.2, 3.0], "PBE0-D3(BJ)": [-4.6, -0.4, 2.6], "r²SCAN-D4": [-3.1, 0.8, 3.5], "ωB97M(2)": [-3.0, 1.3, 4.3]}, "notes_on_the_results": {"doubts": ["The fastest channel, Ni(iPr-dad)2 → Ni(iPr-dad) + iPr-dad, needs a change of spin, so its real rate may be lower by many powers of ten."]}}, "AlI3": {"fastest_at_400_°C": "AlI3 → AlI2 + I", "log10 of a ceiling on the calculated channels' forward rate per second at 200, 300 and 400 °C": {"ωB97M-V": [-21.0, -15.3, -11.3], "PBE0-D3(BJ)": [-20.9, -15.2, -11.2], "r²SCAN-D4": [-20.4, -14.8, -10.9], "ωB97M(2)": [-22.0, -16.1, -12.0], "CCSD(T)": [-21.9, -16.1, -12.0]}, "notes_on_the_results": {"doubts": ["The splitting of Al2I6 isn't counted as decomposition. In ωB97M-V, 14.1% of the formula units in 10 Pa are single AlI3 at 100 °C, and 100% at 400 °C. The total lacks their reactions with each other, and the oligomers' own channels."]}}, "H2": {"fastest_at_400_°C": "H2 → 2 H", "log10 of a ceiling on the calculated channels' forward rate per second at 200, 300 and 400 °C": {"ωB97M-V": [-39.8, -31.6, -25.8], "PBE0-D3(BJ)": [-38.0, -30.1, -24.5], "r²SCAN-D4": [-39.4, -31.3, -25.6], "ωB97M(2)": [-39.8, -31.6, -25.8], "CCSD(T)": [-40.2, -31.9, -26.1]}}}}, "simulated_growth": {"about": "Simulated every 25 °C. Growth is the metal's atoms a nm² in the last cycle, and counts from 0.15. It's unlimited, as in chemical vapour deposition, if it's over 30 or if a dose of the precursor by itself still deposits over a quarter as much after 200 to 1,900 s of it, on the shared steps, which lack any traps or routes that this cycle's add. That deposit may then still be changing, by tenfold or more. What one reactant deposits otherwise is named at about that share, and etching is a net loss of the metal. Such rates assume an endless supply of gas. Self-limited growth needn't be saturated, since the cycle may clear the residues that stop a reactant by itself. A window is where growth is self-limited, the metal's share of the deposit is within 9 at.% of the film's, the precursor doesn't go on depositing with its residues, and no foreign solid is named. One is named only if it's favoured at the end of every dose (in unlimited growth, of the precursor's), among the elements and the incomplete set of compounds, nearly all binary, that were calculated. The face also has to hold over one atom a nm² of each of its foreign elements, even if only in whole ligands, so a solid may be favoured within a window too. Of several, the one that gains most for each of its atoms is named, though another may be more stable. All four functionals put every checked deposition from a halide, a carbonyl or RuO4 too far uphill, by about half of its enthalpy's mean size, so a lack of growth, or etching, may be false even where they agree.", "doubt": "As the precursor lands, a ligand already lets go of much of its hold on the metal, so its binding includes that, and its first barriers aren't those of the whole molecule. Whether a search finds such a form is partly chance, and can make similar precursors' binding differ by over 2 eV. The precursor's carbon has no sink in the model's main runs, so any that stays shuts the face, and limits the growth by assumption. A lack of deposition by the precursor alone, or a window's upper end, is therefore no sign that it's stable. In the other limit, if its carbon can also become graphite with no barrier, which may be too easy, the precursor alone still stops up to 650 °C in rev-vdW-DF2. Other residues, or fragments that don't reach bare C, can still shut the face, so that is no sign of stability either.", "rev-vdW-DF2": {"outcomes": {"50 to 375 °C": "no growth of Ni2Al3, with solid AlN favoured", "400 to 425 °C": "no growth of Ni2Al3, with solid C favoured", "450 to 475 °C": "no growth of Ni2Al3, with solid AlN favoured", "500 to 650 °C": "no growth of Ni2Al3, with solid C favoured"}, "°C": [100, 150, 200, 250, 300, 350, 400], "Ni in a cycle": [0, 0, 0, -0.0077, 0, 0, 0], "Al in a cycle": [0, 0, 0, -0.028, 0, 0, 0], "Ni from the precursor alone, with no sink for its carbon": [0, 0, 0, 0, 0, 0, 0], "Ni from the precursor alone, if its residues can form solids, and its carbon graphite, with no barrier": [0, 0, 0, 0, 0, 0, 0], "still_changing_in_the_last_cycle": "275 to 300 °C", "C left in broken ligands by its first dose": [10, 10, 9.5, 8.2, 7.0, 6.7, 6.3], "at_400_°C_where_the_cycles_give_no_growth": {"left_on_each_nm2": {"NiI2*": 3.0, "CH*": 2.2, "N*": 1.8, "Ni*": 0.34}, "most_limiting_step": "None was confirmed. Making I* → I(g) ten times faster both ways raises the growth a few cycles later from 6.2e-06 to 0.0004, the most of 4 tried that pile up no residue, but that gain fades. Over the last 20 of 200 more cycles the mean growth is 4.9e-06 with that haste, and 4.9e-06 without. No other step was followed so long."}}, "r²SCAN+rVV10": {"outcomes": {"50 to 575 °C": "no growth of Ni2Al3, with solid AlN favoured", "600 to 650 °C": "no growth of Ni2Al3"}, "°C": [100, 150, 200, 250, 300, 350, 400], "Ni in a cycle": [0, 0, 0, 0, 0, 0, -0.013], "Al in a cycle": [0, 0, 0, -0.0063, 0, -0.01, -0.021], "Ni from the precursor alone, with no sink for its carbon": [0, 0, 0, 0, 0, 0, 0], "Ni from the precursor alone, if its residues can form solids, and its carbon graphite, with no barrier": [0, 0, 0, 0, 0, 0, 0], "still_changing_in_the_last_cycle": "400 to 425 °C", "C left in broken ligands by its first dose": [11, 11, 9.7, 9.1, 7.3, 6.6, 6.0], "at_400_°C_where_the_cycles_give_no_growth": {"left_on_each_nm2": {"N*": 2.2, "NiI2*": 2.1, "CH*": 2.0, "I*": 1.5}}}, "optB88-vdW": {"outcomes": {"50 to 375 °C": "no growth of Ni2Al3, with solid AlN favoured", "400 to 625 °C": "no growth of Ni2Al3, with solid C favoured", "650 °C": "etching, with solid C favoured"}, "°C": [100, 150, 200, 250, 300, 350, 400], "Ni in a cycle": [0, 0, -0.013, -0.0067, 0, -0.0066, 0], "Al in a cycle": [0, 0, -0.02, -0.027, -0.0055, -0.011, 0], "Ni from the precursor alone, with no sink for its carbon": [0, 0, 0, 0, 0, 0, 0], "Ni from the precursor alone, if its residues can form solids, and its carbon graphite, with no barrier": [0, 0, 0, 0, 0, 0, 0], "still_changing_in_the_last_cycle": "225 to 250 and 350 to 375 °C", "C left in broken ligands by its first dose": [11, 11, 10, 9.4, 7.6, 7.0, 6.3], "at_400_°C_where_the_cycles_give_no_growth": {"left_on_each_nm2": {"Ni*": 4.2, "NiI2*": 3.1, "N*": 2.1, "CH*": 1.9}, "most_limiting_step": "None was confirmed. Making I* → I(g) ten times faster both ways raises the growth a few cycles later from 8e-06 to 0.0047, the most of 6 tried that pile up no residue, but that gain fades. Over the last 20 of 200 more cycles the mean growth is 8.3e-06 with that haste, and 8.1e-06 without. No other step was followed so long."}}, "RPBE": {"outcomes": {"50 to 175 °C": "no growth of Ni2Al3", "200 °C": "no growth of Ni2Al3; a dose converts or removes nearly all of the main solid within reach, so the amounts may depend on that assumed depth", "225 to 500 °C": "no growth of Ni2Al3", "525 to 575 °C": "etching", "600 to 650 °C": "etching; a dose converts or removes nearly all of the main solid within reach, so the amounts may depend on that assumed depth"}, "°C": [100, 150, 200, 250, 300, 350, 400], "Ni in a cycle": [-0.018, -0.0053, -0.0084, 0, -0.01, 0, -0.0059], "Al in a cycle": [-0.033, -0.012, -0.028, 0, -0.015, 0, -0.0095], "Ni from the precursor alone, with no sink for its carbon": [0, 0, 0, 0, 0, 0, 0], "Ni from the precursor alone, if its residues can form solids, and its carbon graphite, with no barrier": [0, 0, 0, 0, 0, 0, 0], "still_changing_in_the_last_cycle": "150, 225, 325 and 375 to 425 °C", "C left in broken ligands by its first dose": [0, 0, 0, 0, 0, 0, 0], "at_400_°C_where_the_cycles_give_no_growth": {"left_on_each_nm2": {"Ni*": 7.7, "NiI2*": 2.8, "NiI*": 0.51}, "most_limiting_step": "None was confirmed. Making AlI3* → AlI2* + I* ten times faster both ways raises the growth a few cycles later from -0.0049 to 0.051, the most of 14 tried that pile up no residue, but that gain fades. Over the last 20 of 200 more cycles the mean growth is -0.001 with that haste, and -0.00067 without. No other step was followed so long."}}, "rev-vdW-DF2, if every adsorbate crowds every other": {"50 °C": "no growth of Ni2Al3", "75 °C": "no growth of Ni2Al3, with solid Al4C3 favoured", "100 to 525 °C": "no growth of Ni2Al3, with solid AlN favoured", "550 to 600 °C": "no growth of Ni2Al3", "625 to 650 °C": "no growth of Ni2Al3, with solid AlN favoured"}, "rev-vdW-DF2, if a metal atom can join or leave the film with one halogen, as at a kink": {"50 to 375 °C": "no growth of Ni2Al3, with solid AlN favoured", "400 to 425 °C": "no growth of Ni2Al3, with solid C favoured", "450 to 475 °C": "no growth of Ni2Al3, with solid AlN favoured", "500 to 650 °C": "no growth of Ni2Al3, with solid C favoured"}}, "one_simulated_cycle": {"about": "Cycle 100 of rev-vdW-DF2's simulation at 400 °C, on each nm². Only the largest amounts are given.", "doses": [{"dose": "Ni(iPr-dad)2", "gases_given_off_less_taken_up": {"H2(g)": 0.035}, "left_after_its_purge": {"NiI2*": 3.0, "CH*": 2.1, "N*": 1.8, "Ni*": 0.34, "C*": 0.2, "I*": 0.17}, "change_in_solids": {}}, {"dose": "AlI3", "gases_given_off_less_taken_up": {"AlI3(g)": -0.74, "AlI(g)": 0.74, "I2(g)": 0.7, "I(g)": 0.085, "H2(g)": 0.04}, "left_after_its_purge": {"NiI2*": 3.0, "CH*": 2.0, "N*": 1.8, "Ni*": 0.33, "C*": 0.29, "I*": 0.16}, "change_in_solids": {}}, {"dose": "H2", "gases_given_off_less_taken_up": {"H2(g)": -0.076}, "left_after_its_purge": {"NiI2*": 3.0, "CH*": 2.2, "N*": 1.8, "Ni*": 0.34, "I*": 0.17, "C*": 0.14}, "change_in_solids": {}}]}, "simulated_window_up_to_400_°C": {"rev-vdW-DF2": "none", "r²SCAN+rVV10": "none", "optB88-vdW": "none", "RPBE": "none", "agreement": "No functional has one.", "rev-vdW-DF2, if every adsorbate crowds every other": "none", "rev-vdW-DF2, if the steps whose tops weren't found have no barrier": "none", "rev-vdW-DF2, if a metal atom can join or leave the film with one halogen, as at a kink": "none"}}